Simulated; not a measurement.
{"formula": "SmScO3", "space_group": "Pnma", "property": "lattice thermal conductivity", "of": {"temperature_K": 300}, "method": {"name": "the phonons' Boltzmann equation with three-phonon, four-phonon and isotope scattering, and wave-like tunnelling between branches, on forces from r²SCAN", "program": "Our DFT code, phono3py 4.13 and FourPhonon 1.3, with our own scripts for the force constants", "known_error": "In our test of r²SCAN near 300 K on 44 crystals that are bonded in three dimensions, it lay typically 13% above single crystals' measured values and 50% above polycrystals', and one in ten was off by a factor of 2."}, "notes": ["The conductivity is a mean over directions, for the perfect lattice as it is at 0 K, whether or not that survives to this temperature.", "The force constants were fitted to the forces in 70 randomly displaced supercells, with Born charges found by perturbation theory in our DFT code with r²SCAN.", "The strongest bonds set the cubic forces' share, which says little of a loosely held atom.", "The carriers' medians are weighted by the heat that each mode carries, and that of the free path needn't be the product of the other two. These medians follow whichever modes still carry the heat, so more scattering can raise them.", "Branches are counted from the lowest at each wavevector.", "The phonons' mesh has 315 wavevectors, and a listed mode's share of the heat is that of all its equivalent wavevectors together. The modes nearest Γ also stand for the longer waves that the mesh misses, so their shares, and those of the lowest frequencies, depend on the mesh.", "Tunnelling between branches is in the conductivity, and is left out of the shares of the heat and of the medians.", "The 4f levels of Sm, which scatter phonons and hold heat in a real crystal, are left out.", "An element's sites are numbered in the order in which the structure lists them.", "Wavevectors q are in the reciprocal axes of the conventional cell.", "Our tests of these vibrations against measurement had no crystal with a partly filled 4f shell in the core.", "The remaining notes are on the crystal's structure and ground state.", "Sm is calculated as trivalent, with its 4f electrons held in the core, so their moment and levels are left out. Its PAW file is pslibrary's, regenerated with an added f projector that was set by agreement with VASP.", "Sm's empty 4f level may really lie below the conduction band, and narrow the gap.", "The gap in r²SCAN is usually too narrow, unless a real 4f level lies inside it."], "caution": "The crystal's structure or ground state is in some doubt; see the notes after the results.", "values": {"conductivity_W_per_m_K": 4.5, "conductivity_by_axis_W_per_m_K": {"a": 4.4, "b": 4.3, "c": 4.9}, "isotopically_pure_conductivity_W_per_m_K": 4.6, "conductivity_in_100_nm_grains_W_per_m_K": 2.9, "conductivity_by_axis_within_one_100_nm_grain_W_per_m_K": {"a": 2.9, "b": 2.9, "c": 3.0}, "frequency_below_which_heat_is_carried_in_100_nm_grains_cm-1": {"50%": 70, "90%": 302}, "percent_of_heat_by_the_lowest_three_branches_in_100_nm_grains": 62, "lattice_thermal_diffusivity_mm2_per_s": 1.7, "isochoric_heat_capacity_MJ_per_m3_K": 2.6, "heat_carriers": {"median_free_path_nm": 64, "median_speed_km_per_s": 3.2, "median_lifetime_ps": 16, "percent_of_heat_capacity_that_carries_half_the_heat": 0.32}, "frequency_below_which_heat_is_carried_cm-1": {"50%": 58, "90%": 250}, "percent_of_heat_by_frequency_cm-1": {"0 to 50": 38, "50 to 100": 41, "100 to 150": 5, "150 to 200": 2, "200 to 250": 4, "250 to 300": 4, "300 to 350": 2, "over 350": 4}, "percent_of_heat_by_branch": {"1": 23, "2": 23, "3": 31, "4": 2, "5": 0, "6": 1, "7 to 60": 21}, "modes_that_carry_the_most_heat": [{"branch": 3, "at": "q = (0, 0, 1/9)", "equivalent_wavevectors": 2, "frequency_cm-1": 45, "speed_km_per_s": 6.5, "lifetime_ps": 48, "percent_of_heat": 7.6}, {"branch": 3, "at": "q = (1/7, 0, 0)", "equivalent_wavevectors": 2, "frequency_cm-1": 56, "speed_km_per_s": 6.1, "lifetime_ps": 29, "percent_of_heat": 5.5}, {"branch": 3, "at": "q = (0, 1/5, 1/9)", "equivalent_wavevectors": 4, "frequency_cm-1": 67, "speed_km_per_s": 5.3, "lifetime_ps": 19, "percent_of_heat": 4.4}, {"branch": 1, "at": "q = (0, 0, 1/9)", "equivalent_wavevectors": 2, "frequency_cm-1": 25, "speed_km_per_s": 3.5, "lifetime_ps": 81, "percent_of_heat": 3.8}, {"branch": 3, "at": "q = (1/7, 1/5, 0)", "equivalent_wavevectors": 4, "frequency_cm-1": 77, "speed_km_per_s": 5.5, "lifetime_ps": 14, "percent_of_heat": 3.5}, {"branch": 2, "at": "q = (1/7, 1/5, 1/9)", "equivalent_wavevectors": 8, "frequency_cm-1": 48, "speed_km_per_s": 3.2, "lifetime_ps": 22, "percent_of_heat": 3.3}, {"branch": 3, "at": "q = (1/7, 0, 1/9)", "equivalent_wavevectors": 4, "frequency_cm-1": 70, "speed_km_per_s": 5.9, "lifetime_ps": 12, "percent_of_heat": 3.3}, {"branch": 3, "at": "q = (0, 1/5, 0)", "equivalent_wavevectors": 2, "frequency_cm-1": 51, "speed_km_per_s": 5.3, "lifetime_ps": 22, "percent_of_heat": 3.3}], "heat_capacity_weighted_anharmonic_linewidth_percent_of_frequency": 2.6, "cubic_forces_at_classical_thermal_displacements_percent_of_harmonic": 14, "four_phonon_percent_of_heat_carrying_phonons_scattering": 12, "tunnelling_percent_of_conductivity": 10}, "structure": {"cell": {"a": 5.774, "b": 7.966, "c": 5.513}, "sites": [["Sm", "4c", 0.0603, 0.25, 0.4825], ["Sc", "4a", 0, 0, 0], ["O", "4c", 0.4542, 0.25, 0.6167], ["O", "8d", 0.1971, 0.5612, 0.6952]], "relaxed_in": "r²SCAN", "starting_structure": "a measured one from the Crystallography Open Database"}, "ground_state": {"method": "r²SCAN", "program": "our DFT code", "energy_above_hull_meV_per_atom": 0, "magnetic_order_without_4f_moments": "none"}, "notes_on_the_results": {"notes": ["The conductivity would be 13% higher without four-phonon scattering, and unchanged in the relaxation-time approximation.", "Our own correction for the longest sound waves, which phono3py's mesh samples poorly, gives 18% of the conductivity.", "The grains' walls are taken to scatter every phonon. The conductivity in grains includes 0.43 W/(m K) of tunnelling, which was calculated again with the walls' scattering added to the modes' widths. The values by axis within one grain include tunnelling.", "Tunnelling isn't calculated again for the mean values without four-phonon scattering and with one isotope of each element, but is held at 0.43 W/(m K).", "By the fitted force constants, the lowest optical mode at Γ is 88 cm⁻¹, with 78% of its kinetic energy on Sm and 16% on O (16% on O2); and the lowest mode of the waves that double the cell, at q = (1/2, 0, 1/2), is 62 cm⁻¹, moving the atoms mostly along b, with 75% of its kinetic energy on Sm and 17% on O (16% on O2). A mode can be low because its atoms are heavy, so these shares needn't show which atom is held most loosely.", "A separate calculation of its harmonic spectrum, by frozen waves, found no imaginary mode at its own wavevectors.", "The remaining notes are on the crystal's structure and ground state.", "Learned potentials relaxed some other structures of this formula and put them higher, and DFT didn't calculate them, so one may still be lower."]}, "run_times": {"this_property": ["Drawing of randomly displaced supercells: 2 s on 4 vCPUs (AMD EPYC).", "Our DFT code, r²SCAN single point, 72 runs: from 15 s (60 atoms, 6 k-points) to 2.1 min (100 atoms, 2×2×2 k-mesh) on 4 vCPUs, summing to 51 min.", "Our DFT code, r²SCAN single point, 2 runs (6 k-points): 10 s (60 atoms) and 20 s (100 atoms) on 16 vCPUs (AMD EPYC).", "Our DFT code, r²SCAN DFPT permittivity and Born charges with their ground state (20 atoms, 36 k-points, 144-point k-mesh for the field's response in a reduced basis): 9.2 min on 4 vCPUs (Intel Xeon Platinum 8488C).", "phono3py and FourPhonon, phonon Boltzmann transport with three-phonon scattering and randomly sampled four-phonon processes, after a fit of force constants to given forces (20 atoms, 315 three-phonon q-points): 4.9 min on 16 vCPUs (AMD EPYC).", "Together these used 5.4 vCPU-hours."]}}